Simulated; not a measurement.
{"formula": "GdNi2SiH", "space_group": "Cmcm", "property": "electric field gradients and quadrupole couplings", "method": {"name": "r²SCAN", "program": "our DFT code", "known_error": "In our tests on 74 crystals, none a known magnet or with a U, 83 quadrupole couplings lay typically 10% from the measured ones, but small ones can be far off, and in four salts with nearly degenerate d orbitals Fe's Mössbauer splittings were mostly 1.6 to 3 times too large."}, "notes": ["The gradients are for atoms at rest. Vzz is the tensor's principal value of largest size. A coupling is the size of eQVzz/h, for the isotope's tabulated quadrupole moment Q (Stone, IAEA, INDC(NDS)-0833, 2021).", "Spin–orbit coupling is left out, which can move the gradients at and beside Gd. In our tests it moved some heavy elements' by next to nothing, and Bi's in Bi₂Se₃ by over half.", "The gradient at Ni is less sure than the known error says. In our repeats of gradients over 0.3 × 10²¹ V/m² that passed our other checks, our DFT code's and VASP's sizes differed by over a quarter at 17 of 48 sites of Ni and 12 of 44 of Ir, against 4% of all others.", "The gradient at Gd is less sure than the known error says: in our tests on three metals, Gd's was 0.4 to 1.6 times the measured one.", "The gradients are those of the magnetic state, whose order, uneven filling of the orbitals or slight distortion can give a site a gradient or an asymmetry that the structure's symmetry forbids. Where it makes a site's atoms differ, the largest is given. An NQR line leaves out the hyperfine field of that order, which would split it.", "Our tests had no ²H.", "The remaining notes are on the crystal's structure and ground state.", "r²SCAN can choose the wrong magnetic order in a metal."], "caution": "Some of these results are doubtful; see the notes after them.", "structure": {"cell": {"a": 3.753, "b": 10.21, "c": 6.615}, "sites": [["Gd", "4c", 0, 0.4376, 0.25], ["Ni", "8f", 0, 0.1678, 0.0581], ["Si", "4c", 0, 0.7201, 0.25], ["H", "4a", 0, 0, 0]], "relaxed_in": "r²SCAN", "starting_structure": "a guess, made by putting other elements into another crystal's structure, and relaxing or resizing it with learned potentials"}, "values": {"sites": {"Gd": {"Vzz_1e21_V_per_m2": -12.1, "asymmetry": 0.97, "Vzz_axis": "along b (towards a neighbouring Si)", "isotope": "155Gd", "quadrupole_coupling_size_MHz": 373, "highest_NQR_line_MHz": 214}, "Ni": {"Vzz_1e21_V_per_m2": -1.2, "asymmetry": 0.55, "isotope": "61Ni", "quadrupole_coupling_size_MHz": 4.69, "highest_NQR_line_MHz": 2.46}, "Si": {"Vzz_1e21_V_per_m2": -1.02, "asymmetry": 0.95}, "H": {"Vzz_1e21_V_per_m2": 0.49, "asymmetry": 0.09, "isotope": "2H", "quadrupole_coupling_size_MHz": 0.034, "highest_NQR_line_MHz": 0.026}}}, "ground_state": {"method": "r²SCAN", "program": "our DFT code", "energy_above_hull_meV_per_atom": 0, "magnetic_order": "antiferromagnetic", "kind_of_order_is_decided_in_this_method": false}, "notes_on_the_results": {"notes": ["At Ni, Si and H, a coarser mesh of k-points may change the gradient by up to a quarter, or by 0.04 × 10²¹ V/m² where it is small.", "Where the asymmetry is near 1, Vzz's sign and axis say little.", "The remaining notes are on the crystal's structure and ground state.", "The magnetic order is undecided, since the lowest states are too close to rank with confidence."]}, "run_times": {"this_property": ["Our DFT code, r²SCAN single point with electric field gradients, 2 runs (20 atoms, spin-polarised): 76 s (352 k-points) and 2.4 min (770 k-points) on 16 vCPUs (Intel Xeon)."]}}